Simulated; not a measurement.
{"formula": "Sc3MgAg", "space_group": "Cmcm", "property": "a calculation that gave no result", "of": {"calculation": "magnetocrystalline anisotropy", "settings": {"functional": "r2SCAN", "self-consistent": false}}, "method": {"name": "magnetocrystalline anisotropy, for the crystal as relaxed in r²SCAN", "program": "dft"}, "notes": ["The remaining notes are on the crystal's structure and ground state.", "r²SCAN can give a metal moments that are too large, or that the real one lacks, and can choose the wrong order."], "caution": "The crystal's structure or ground state is in some doubt; see the notes after the results.", "structure": {"cell": {"a": 4.854, "b": 18.867, "c": 4.829}, "sites": [["Sc", "4c", 0, 0.0553, 0.25], ["Sc", "4c", 0, 0.2499, 0.25], ["Sc", "4c", 0, 0.4415, 0.25], ["Mg", "4c", 0, 0.8478, 0.25], ["Ag", "4c", 0, 0.6575, 0.25]], "relaxed_in": "r²SCAN", "starting_structure": "a calculated one from the Alexandria database"}, "ground_state": {"method": "r²SCAN", "program": "dft", "energy_above_hull_meV_per_atom": 46, "magnetic_order": "ferromagnetic", "kind_of_order_is_decided_in_this_method": false}, "notes_on_the_results": {"notes": ["The anisotropy is not settled, since the spins' response to spin–orbit coupling could not be solved.", "The remaining notes are on the crystal's structure and ground state.", "The magnetic order is undecided, since the lowest states are too close to rank with confidence."]}, "run_times": {"this_calculation": ["r²SCAN single point with force-theorem magnetic anisotropy, stopped by an error (10 atoms, 160 k-points, spin-polarised): 39 s on 16 vCPUs (AMD EPYC)."]}}